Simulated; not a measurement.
{"formula": "Al2SiO5", "space_group": "Pnma", "property": "infrared spectrum", "method": {"name": "r²SCAN, from the harmonic vibrations at Γ and the Born charges", "program": "dft", "known_error": "In our tests of r²SCAN on 200 measured infrared and Raman lines of 41 crystals, half of the frequencies were within 1.6% and nine in ten within 7%, soft ones worst, but no intensity was compared with a measurement."}, "notes": ["By symmetry, the optical modes are 13Ag + 8B1g + 13B2g + 8B3g, seen in Raman spectra alone; 15B1u + 10B2u + 15B3u, seen in infrared spectra alone; and 11Au, seen in neither.", "The lines are at their harmonic, transverse frequencies. Stability away from Γ wasn't calculated. Only some are described one by one, mostly the strongest. Intensities are areas, averaged over directions and for a mole of the formula as it's written. A relative one has the largest as 100. Brackets give the direction of the field that is absorbed. Only the main shares of the kinetic energy are given. A line with no motion named may still stretch bonds.", "The remaining notes are on the crystal's structure and ground state.", "The gap in r²SCAN is typically 20 to 30% too narrow, by our tests."], "caution": "Some of these results are doubtful; see the notes after them.", "values": {"infrared_active_lines": 40, "strongest_line_cm-1": 561, "its_intensity_km_per_mol": 784, "total_intensity_km_per_mol": 6204, "highest_polar_longitudinal_frequency_cm-1": 1233, "lines": [{"frequency_cm-1": 115, "symmetry": "B1u (∥ c)", "relative_intensity": 0, "raman_active": false, "kinetic_energy": "O 65%, Al 20%"}, {"frequency_cm-1": 424, "symmetry": "B1u (∥ c)", "relative_intensity": 64, "raman_active": false, "kinetic_energy": "O 71%, Al 24%"}, {"frequency_cm-1": 437, "symmetry": "B3u (∥ a)", "relative_intensity": 60, "raman_active": false, "kinetic_energy": "O 62%, Al 26%"}, {"frequency_cm-1": 438, "symmetry": "B3u (∥ a)", "relative_intensity": 48, "raman_active": false, "kinetic_energy": "Al 71%, O 23%"}, {"frequency_cm-1": 561, "symmetry": "B2u (∥ b)", "relative_intensity": 100, "raman_active": false, "kinetic_energy": "O 61%, Al 33%"}, {"frequency_cm-1": 689, "symmetry": "B2u (∥ b)", "relative_intensity": 33, "raman_active": false, "kinetic_energy": "Al 51%, O 41%"}, {"frequency_cm-1": 815, "symmetry": "B1u (∥ c)", "relative_intensity": 96, "raman_active": false, "kinetic_energy": "O 78%, Al 20%"}, {"frequency_cm-1": 900, "symmetry": "B2u (∥ b)", "relative_intensity": 89, "raman_active": false, "kinetic_energy": "O 56%, Si 43%", "motion": "stretches Si–O"}, {"frequency_cm-1": 1171, "symmetry": "B3u (∥ a)", "relative_intensity": 59, "raman_active": false, "kinetic_energy": "O 77%, Si 17%", "motion": "stretches Si–O"}, {"frequency_cm-1": 1179, "symmetry": "B1u (∥ c)", "relative_intensity": 34, "raman_active": false, "kinetic_energy": "O 76%, Si 19%", "motion": "stretches Si–O"}], "all_absorbing_lines_cm-1": [115, 150, 190, 195, 260, 276, 297, 301, 321, 327, 337, 340, 347, 374, 397, 424, 437, 438, 486, 505, 523, 547, 561, 604, 608, 615, 629, 633, 689, 714, 731, 815, 820, 885, 900, 901, 954, 956, 1171, 1179], "their_relative_intensities": [0, 0, 1, 11, 8, 0, 1, 0, 3, 12, 0, 1, 1, 5, 0, 64, 60, 48, 26, 17, 2, 2, 100, 0, 8, 11, 0, 0, 33, 0, 25, 96, 11, 28, 89, 8, 10, 17, 59, 34]}, "structure": {"cell": {"a": 7.68, "b": 5.766, "c": 7.5}, "sites": [["Al", "4a", 0, 0, 0], ["Al", "4c", 0.1548, 0.25, 0.3574], ["Si", "4c", 0.3403, 0.25, 0.8464], ["O", "4c", 0.0018, 0.25, 0.5231], ["O", "4c", 0.0665, 0.25, 0.143], ["O", "4c", 0.4091, 0.25, 0.6399], ["O", "8d", 0.2227, 0.0142, 0.8743]], "relaxed_in": "r²SCAN", "starting_structure": "a measured one from the Crystallography Open Database"}, "ground_state": {"method": "r²SCAN", "program": "dft", "energy_above_hull_meV_per_atom": 0, "magnetic_order": "none"}, "notes_on_the_results": {"notes": ["The second strongest line, at 815 cm⁻¹, is 96% as strong as the strongest, so a small error could make them change places.", "The Born charges, as means over directions and each element's atoms, are 2.94 for Al, 3.20 for Si and −1.82 for O."]}, "run_times": {"this_property": ["r²SCAN DFPT Γ-point phonons, permittivity and Born charges with their ground state (32 atoms, 36 k-points): 5.9 min on 16 vCPUs (AMD EPYC)."]}}